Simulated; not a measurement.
{"formula": "RhPSe", "space_group": "P2_1/c", "property": "effective masses", "method": {"name": "r²SCAN without spin–orbit coupling or phonons, as the bare bands' conductivity masses, averaged over each edge's carriers at 300 K", "program": "The DFT code and BoltzTraP2 26.3.1", "known_error": "We have no test on the edges of a gap that may lie between d levels, whose masses depend strongly on the functional."}, "notes": ["A carrier's mass is the harmonic mean over directions.", "The distance to the next band is the least at one k-point, among the states within 0.1 eV of the edge.", "Coordinates of k are in the reciprocal axes of the conventional cell."], "caution": "Some of these results are doubtful; see the notes after them.", "structure": {"cell": {"a": 6.047, "b": 5.832, "c": 5.96, "beta": 103.38}, "sites": [["Rh", "4e", 0.2316, 0.0166, 0.244], ["P", "4e", 0.138, 0.1185, 0.856], ["Se", "4e", 0.3415, 0.619, 0.1611]], "relaxed_in": "r²SCAN", "starting_structure": "a calculated one from the Alexandria database"}, "values": {"electron_mass_mₑ": 0.57, "electron_masses_by_direction_mₑ": {"along b": 0.44, "along a": 0.54, "normal to the ab plane": 0.9}, "electron_density_of_states_mass_mₑ": 1.3, "effective_density_of_conduction_states_at_300_K_per_cm3": 3.6e+19, "conduction_bottom_at": "near k = (0.54, 0.45, −0.4)", "distance_to_the_next_conduction_band_eV": 0.0, "hole_mass_mₑ": 0.33, "hole_masses_by_direction_mₑ": {"at 8° from [10−1]": 0.18, "at 9° from [101]": 0.41, "along b": 0.87}, "hole_density_of_states_mass_mₑ": 0.62, "effective_density_of_valence_states_at_300_K_per_cm3": 1.2e+19, "valence_top_at": "near k = (0.41, 0, −0.41)", "distance_to_the_next_valence_band_eV": 0.46}, "ground_state": {"method": "r²SCAN", "program": "dft", "energy_above_hull_meV_per_atom": 22, "magnetic_order": "none"}, "notes_on_the_results": {"notes": ["The gap of these bands, 0.51 eV, is well under HSE06's with spin–orbit coupling, 0.92, but HSE06 can overstate the gaps of such compounds, so either may be the nearer.", "The remaining notes are on the crystal's structure and ground state.", "The crystal lies 22 meV per atom above another structure of this formula, one from Alexandria in space group Pca2_1.", "At its size, the gap in r²SCAN is typically 20 to 40% too narrow, by our tests, and can be under half the real one."]}, "run_times": {"this_property": ["r²SCAN single point with band energies, 6 runs (12 atoms, 120 k-points): from 5 s (bands at 54 k-points) to 14 s (bands at 75 k-points) on 16 vCPUs, summing to 58 s.", "r²SCAN single point with band energies (12 atoms, 120 k-points, bands at 2 k-points): 17 s on 4 vCPUs (Intel Xeon).", "BoltzTraP2, band interpolation and Boltzmann transport (12 atoms, 4 bands, 620 irreducible k-points): 32 s on 4 vCPUs (AMD EPYC).", "Together these used 19 vCPU-minutes."]}}